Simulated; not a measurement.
{"formula": "CaSiTeO6", "space_group": "P312", "property": "band gap under pressure", "method": {"name": "r²SCAN, from cells of slightly less and more volume with the shape and atoms relaxed, at 0 K", "program": "dft", "known_error": "In our tests of r²SCAN on nine mostly stiff crystals without moments, the gap's dE/d ln V was on average 1.0 eV from the measured one and its dE/dP 7 meV per GPa, though a soft crystal's error per GPa can be many times that."}, "notes": ["The slopes leave out spin–orbit coupling, which can change them.", "The remaining notes are on the crystal's structure and ground state.", "The gap in r²SCAN is typically 20 to 30% too narrow, by our tests."], "values": {"gap_slope_with_pressure_meV_per_GPa": 40.2, "gap_slope_with_log_volume_eV": -4.69, "least_direct_gap_slope_with_log_volume_eV": -5.52, "hydrostatic_bulk_modulus_GPa": 117}, "structure": {"cell": {"a": 4.921, "c": 5.077}, "sites": [["Ca", "1a", 0, 0, 0], ["Si", "1d", "1/3", "2/3", 0.5], ["Te", "1f", "2/3", "1/3", 0.5], ["O", "6l", 0.019, 0.3848, 0.7034]], "relaxed_in": "r²SCAN", "starting_structure": "a calculated one, made by putting other elements into a structure from the Materials Project or the Crystallography Open Database and relaxing it with the learned potential PET-OMat"}, "ground_state": {"method": "r²SCAN", "program": "dft", "energy_above_hull_meV_per_atom": 10, "band_gap_eV": 4.29, "band_gap_with_spin_orbit_eV": 4.29, "magnetic_order": "none"}, "notes_on_the_results": {"notes": ["With 2% less and more volume (steps of 0.02 in ln V), and the shape and atoms relaxed, the pressure changes by +2.44 and −2.22 GPa, which is a bulk modulus of 117 GPa. Each 1% of volume changes a by 0.18% and c by 0.65%.", "The r²SCAN gap changes by +95 meV when squeezed and by −93 meV when stretched, so dE/d ln V is −4.69 eV and dE/dP is 40.2 meV per GPa.", "The least direct gap changes by +112 meV when squeezed and by −109 meV when stretched, so its dE/d ln V is −5.52 eV and its dE/dP is 47.3 meV per GPa."]}, "run_times": {"this_property": ["r²SCAN relaxation in a fixed cell, 5 runs (9 atoms, 8×8×8 k-mesh): from 8 s (4 steps) to 10 s (2 steps) on 16 vCPUs (AMD EPYC), summing to 44 s.", "r²SCAN single point with band energies, 3 runs (9 atoms, 96 k-points, bands at 37 k-points): 8 to 9 s each on 4 vCPUs (AMD EPYC), summing to 26 s.", "Together these used 13 vCPU-minutes."]}}